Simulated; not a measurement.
{"formula": "VO2F", "space_group": "Pbcm", "property": "refractive index and optical absorption", "method": {"name": "r²SCAN+rVV10 by independent particles, moved to HSE06's gap, without excitons, local fields, phonons or spin–orbit coupling", "program": "dft", "known_error": "In our tests on 54 crystals with direct gaps over 1.2 eV, it missed the refractive index measured below the gap by 3% on average, while Abbe numbers were about a quarter too high, and absorption near the edge was often only half the measured."}, "notes": ["Local fields would lower the index and the absorption most for light polarised perpendicular to its chains.", "The onsets share the error of HSE06's gap. In our tests on 35 oxides of early transition metals to which it gave over 4 eV, HSE06's gap was always wider than the measured one, mostly an edge of absorption, by 1.0 eV on average.", "The remaining notes are on the crystal's structure and ground state.", "In our tests on thirteen oxides of pentavalent V, the gap in r²SCAN was from 13% narrower than the measured one to 30% wider, and more often wider."], "values": {"refractive_index_at_long_wavelengths": 1.95, "electronic_permittivity": 3.81, "refractive_index_at_589_nm": 2.01, "refractive_index_at_589_nm_by_polarisation": {"along a": 2.1, "along b": 1.87, "along c": 2.07}, "birefringence_at_long_wavelengths": 0.214, "birefringence_at_589_nm": 0.229, "abbe_number": 21, "onset_of_direct_absorption_at_1_per_μm_eV": 4.53, "onset_above_band_gap_eV": 0.15, "onset_of_direct_absorption_at_10_per_μm_eV": 4.85, "direct_absorption_at_589_nm_per_μm": 0, "efficiency_of_an_ideal_solar_cell_0.5_μm_thick_by_direct_absorption_percent": 0.0}, "structure": {"cell": {"a": 6.943, "b": 5.469, "c": 5.892}, "sites": [["V", "4d", 0.2293, 0.0906, 0.25], ["O", "4c", 0.2892, 0.25, 0], ["O", "4d", 0.0086, 0.0244, 0.25], ["F", "4d", 0.3527, 0.8144, 0.25]], "relaxed_in": "r²SCAN+rVV10", "starting_structure": "a calculated one from the Alexandria database"}, "ground_state": {"method": "r²SCAN+rVV10", "program": "dft", "energy_above_hull_meV_per_atom": 44, "magnetic_order": "none"}, "notes_on_the_results": {"notes": ["Every transition is moved up by 1.24 eV, which makes the least direct gap 4.39 eV, as in HSE06. That is also its band gap, to within 0.02 eV.", "The transition across r²SCAN+rVV10's least direct gap, at Γ, is forbidden or nearly so: its Kane energy 2|p|²/m is under 0.01 eV. The first transition at that point whose mean Kane energy is 1 eV or more lies 0.72 eV higher.", "Some polarisation reaches 1 per μm at 4.50 eV, and at 4.61 eV all of them do, a spread of 0.11 eV. By axis, it is first reached at 4.50 eV along a, 4.61 eV along b and 4.60 eV along c.", "Up to 11 eV, the mean ε₂, smoothed by 0.1 eV, has peaks of 6.3 at 5.2 eV, 6.4 at 6.3 eV, 5.1 at 8.4 eV and 4.9 at 10.2 eV.", "The remaining notes are on the crystal's structure and ground state.", "The crystal's relaxation began in space group P2_1/c with 16 atoms in the primitive cell, and ended within 0.03 Å of the higher symmetry of space group Pbcm.", "Another structure of this formula, one from the Materials Project in space group Cc, lies 43 meV per atom below the crystal."]}, "run_times": {"this_property": ["HSE06 single point with band energies (16 atoms, 36 k-points, bands at 6 k-points): 19 s on 16 vCPUs (Intel Xeon).", "r²SCAN+rVV10 single point with independent-particle optics (16 atoms, 72 k-points, 36-point k-mesh for the optics, 133 bands, k·p interpolation between the k-points): 1.8 min on 4 vCPUs (Intel Xeon).", "r²SCAN+rVV10 single point with independent-particle optics (16 atoms, 72 k-points, 1 k-point for the optics, 46 empty bands): 53 s on 4 vCPUs (Intel Xeon).", "Together these used 16 vCPU-minutes."]}}